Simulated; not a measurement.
{"formula": "Zr5Co6Zn", "space_group": "Immm", "property": "electric field gradients and quadrupole couplings", "method": {"name": "r²SCAN", "program": "dft", "known_error": "In our tests on 74 crystals, none a known magnet or with a U, 83 quadrupole couplings lay typically 10% from the measured ones, but small ones can be far off, and in four salts with nearly degenerate d orbitals Fe's Mössbauer splittings were mostly 1.6 to 3 times too large."}, "notes": ["The gradients are for atoms at rest. Vzz is the tensor's principal value of largest size. A coupling is the size of eQVzz/h, for the isotope's tabulated quadrupole moment Q (Stone, IAEA, INDC(NDS)-0833, 2021). A site's number counts its element's sites in the structure's order.", "The gradients are those of the magnetic state, whose order, uneven filling of the orbitals or slight distortion can give a site a gradient or an asymmetry that the structure's symmetry forbids. Where it makes a site's atoms differ, the largest is given. An NQR line leaves out the hyperfine field of that order, which would split it.", "The remaining notes are on the crystal's structure and ground state.", "r²SCAN puts the magnetic metals Cr, Fe and Co too low in energy beside many of their compounds, so one that has been made can seem unstable, most of all where that element is among its competing phases.", "r²SCAN can give a metal moments that are too large, or that the real one lacks, and can choose the wrong order."], "caution": "Some of these results are doubtful; see the notes after them.", "structure": {"cell": {"a": 4.445, "b": 6.33, "c": 13.362}, "sites": [["Zr", "2a", 0, 0, 0], ["Zr", "4i", 0, 0, 0.346], ["Zr", "4j", 0.5, 0, 0.1704], ["Co", "4h", 0, 0.2639, 0.5], ["Co", "8l", 0, 0.2455, 0.1689], ["Zn", "2d", 0.5, 0, 0.5]], "relaxed_in": "r²SCAN", "starting_structure": "a guess, made by putting other elements into a known structure and scaling its cell"}, "values": {"sites": {"Zr1": {"Vzz_1e21_V_per_m2": -4.31, "asymmetry": 0.68, "isotope": "91Zr", "quadrupole_coupling_size_MHz": 18.4, "highest_NQR_line_MHz": 5.12}, "Zr2": {"Vzz_1e21_V_per_m2": 0.94, "asymmetry": 0.12, "isotope": "91Zr", "quadrupole_coupling_size_MHz": 4.0, "highest_NQR_line_MHz": 1.2}, "Zr3": {"Vzz_1e21_V_per_m2": -0.53, "asymmetry": 0.49, "isotope": "91Zr", "quadrupole_coupling_size_MHz": 2.24, "highest_NQR_line_MHz": 0.644}, "Co1": {"Vzz_1e21_V_per_m2": 1.88, "asymmetry": 0.75, "Vzz_axis": "along c", "isotope": "59Co", "quadrupole_coupling_size_MHz": 19.1, "highest_NQR_line_MHz": 3.85}, "Co2": {"Vzz_1e21_V_per_m2": -0.72, "asymmetry": 0.24, "Vzz_axis": "along its bonds to Zn and Zr", "isotope": "59Co", "quadrupole_coupling_size_MHz": 7.28, "highest_NQR_line_MHz": 1.55}, "Zn": {"Vzz_1e21_V_per_m2": -0.62, "asymmetry": 0.42, "isotope": "67Zn", "quadrupole_coupling_size_MHz": 1.84, "highest_NQR_line_MHz": 0.535}}}, "ground_state": {"method": "r²SCAN", "program": "dft", "energy_above_hull_meV_per_atom": 30, "magnetic_order": "ferromagnetic"}, "notes_on_the_results": {"notes": ["At Co2, a coarser mesh of k-points changes the gradient by 5%.", "By Löwdin's projections, Co1's d orbitals hold 7.86 electrons, and dxy + dx²−y² − (dxz + dyz)/2 − dz² is +0.06, with z along the axis of Vzz; Co2's d orbitals hold 7.82 electrons, and dxy + dx²−y² − (dxz + dyz)/2 − dz² is −0.03, with z along the axis of Vzz. These counts move charge from anions to cations, so they compare only between sites with like neighbours, and to about 0.03 electron. A positive imbalance makes Vzz more positive, but uneven p orbitals, which aren't counted, often outweigh it.", "At Zr1, Zr2, Zr3 and Zn, a coarser mesh of k-points may change the gradient by up to a quarter, or by 0.04 × 10²¹ V/m² where it is small."]}, "run_times": {"this_property": ["r²SCAN single point with electric field gradients, 2 runs (12 atoms, spin-polarised): 52 s (480 k-points) and 74 s (960 k-points) on 16 vCPUs (AMD EPYC).", "r²SCAN single point (12 atoms, 480 k-points, spin-polarised): 58 s on 16 vCPUs (AMD EPYC).", "Together these used 49 vCPU-minutes."]}}